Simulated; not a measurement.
{"material": "amorphous SiO₂/largely crystalline HfO₂ with an oxide layer of 75% Sn and 25% Ge", "family": "dipole layers between amorphous silica and largely crystalline hafnia", "design": {"dopant": "Sn", "codopant": "Ge", "share": 25}, "added_cations_1e14_per_cm2": {"Ge": 1.81, "Sn": 5.44}, "method": "Learned potentials made this structure. NEP89 quenched the two films, and PET-MAD relaxed them, and then, with every mass set to 25 u, melted the middle of the stack at 5000 K, held it at 3200 K for 4.5 ps, cooled it to 1400 K in 9 ps and then to 100 K, and relaxed it. r²SCAN at 500 eV (PAW, Γ point, dipole correction) then relaxed it for up to 12 steps, towards 0.12 eV/Å. Atoms tagged 0 stayed where the potentials put them, and those tagged 2 moved as one body. The undoped stacks' and crystalline oxides' values were calculated beforehand in the DFT code, with the same PAW files. A threshold shift is the vacuum step of a blank, which is the same stack with a layer of HfO₂, less this stack's.", "check_against_measurements": "This method missed its check: for six elements, differences between mean shifts were 0.32 V off, where 0.25 was allowed and predicting no change gives 0.44. That supports a large change's direction, and not its size. The other quantities are unchecked. No measured shift was compared for Ge. No measured shift was compared for Sn.", "limits": "There is no silicon channel, gate metal or fixed charge, and the layer was put at the interface by hand. The potentials have no explicit long-range electrostatics. PET-MAD's energies favour large dipoles more than r²SCAN's do, so it probably exaggerates differences between layers. The slab's free faces can set its gap. The melt's height is fixed by an assumed volume for each oxide, which the added thickness mostly repeats.", "note": "This is one small glass. Its step scatters from glass to glass by 0.6 to 1.2 V, depending on the layer, so only the mean of many is a prediction. A state's shares are as the DFT code divides it among the atoms, and another division would give other shares.", "zero_of_the_shifts": "The blank only adds HfO₂ to HfO₂, which should shift nothing, yet its vacuum step lies 0.26 ± 0.05 V from that of the stack with no layer, for an unknown cause. So the zero of these shifts is unsure by about that much, and those from the blank were mostly more negative than the measured ones.", "threshold_shift_of_all_cells_V": {"mean": 0.03, "standard_error": 0.074, "cells": 123, "mean_from_the_stack_with_no_layer": 0.295}, "r2SCAN": {"vacuum_step_hafnia_less_silica_eV": -1.708, "slab_gap_eV": 3.383, "highest_filled_state_shares": {"O": 0.95, "Si": 0.0, "Hf": 0.04, "Ge": 0.0, "Sn": 0.0}, "lowest_empty_state_shares": {"O": 0.6, "Si": 0.04, "Hf": 0.04, "Ge": 0.04, "Sn": 0.29}, "threshold_shift_V": 0.617, "largest_force_left_eV_per_angstrom": 0.105, "dopants": {"Ge": {"effective_coordination_number": 3.95, "oxygen_bond_angstrom": 1.766, "share_of_its_oxygens_on_Si": 0.12, "share_of_its_oxygens_on_Hf": 0.5}, "Sn": {"effective_coordination_number": 4.62, "oxygen_bond_angstrom": 2.001, "share_of_its_oxygens_on_Si": 0.31, "share_of_its_oxygens_on_Hf": 0.54}}, "Si_O_Si_bridges": 43, "oxygens_on_one_Si": 10, "O_O_bonds": 0}, "structure_from_the_learned_potentials": {"cell_angstrom": [10.5, 10.5, 30.0], "elements": "O O O Si O O Si Si O O O O O O Si O O Si Si O O O Si O O Si Si Si Si O O O Si Si O O O O O O O O O Si O Si O O O O O O Si Si Si O Si O Si O Si O O Si O Si Si O O O O O O O Hf Hf O O O Hf O O O Hf O Hf Hf O O O O Hf O Hf O O Hf O Hf O Hf O O Hf O Hf O O O O O O Hf O O O O Hf Hf Hf O O O O O Hf O Hf O O O Hf Hf Hf O O Hf O Hf O O O O O O O Ge O Sn O O O O O O Sn Sn O O Ge O O Sn Sn O Sn O O", "tags": "010101000100110001111001111100000010100001110011001100111000000011110011212111122111122221111111211112222122122221112211222111121211211221221121111111111111111111111111", "positions_angstrom": [[1.491, 1.993, 9.113], [3.727, 1.65, 10.377], [9.067, 2.102, 5.608], [2.434, 8.17, 14.402], [9.126, 8.83, 7.765], [2.313, 4.424, 15.776], [10.117, 4.784, 8.489], [3.852, 3.66, 6.776], [1.049, 8.034, 7.832], [7.183, 9.942, 9.883], [8.272, 7.332, 5.765], [5.706, 0.946, 8.334], [7.462, 2.087, 10.206], [0.205, 10.214, 9.149], [5.2, 6.271, 7.391], [8.322, 10.027, 5.57], [3.523, 3.583, 8.336], [0.591, 0.983, 10.051], [3.653, 4.35, 12.008], [2.676, 3.959, 10.75], [0.232, 6.26, 12.12], [2.605, 4.09, 5.864], [10.39, 8.672, 8.768], [1.212, 0.326, 11.38], [4.519, 3.037, 12.419], [8.633, 2.536, 11.314], [1.594, 0.249, 12.955], [9.708, 5.169, 12.78], [1.323, 4.971, 6.239], [8.034, 4.657, 5.961], [4.728, 7.453, 6.385], [4.507, 6.543, 8.838], [7.152, 0.854, 9.086], [3.943, 8.838, 6.681], [5.972, 5.486, 14.498], [4.949, 4.838, 6.687], [10.496, 5.146, 9.99], [9.481, 3.463, 7.785], [6.614, 1.457, 5.889], [8.233, 0.871, 7.866], [0.058, 4.29, 5.499], [6.613, 8.0, 12.411], [3.068, 0.936, 12.972], [3.546, 7.711, 9.472], [1.112, 4.947, 7.867], [1.286, 8.006, 6.219], [9.942, 1.991, 10.551], [9.296, 9.277, 18.43], [4.82, 10.1, 6.254], [6.773, 6.34, 7.652], [0.24, 4.363, 13.873], [10.19, 7.775, 10.076], [9.26, 3.594, 6.168], [5.319, 1.043, 6.744], [2.851, 2.798, 9.597], [2.735, 4.836, 13.239], [4.19, 1.516, 11.955], [9.29, 6.03, 7.85], [9.034, 8.709, 6.14], [0.013, 8.662, 5.491], [8.076, 6.075, 6.768], [2.578, 8.879, 5.831], [1.52, 6.485, 5.742], [8.101, 0.973, 6.244], [3.891, 7.831, 13.809], [1.716, 5.128, 14.452], [0.64, 6.55, 10.562], [2.167, 6.997, 10.12], [3.565, 8.89, 8.26], [4.25, 2.17, 6.348], [1.66, 9.174, 13.372], [8.595, 5.885, 13.717], [6.896, 5.336, 23.802], [5.982, 0.142, 16.193], [4.184, 5.574, 23.902], [4.621, 8.904, 20.221], [4.96, 3.415, 20.584], [7.558, 6.61, 16.418], [2.869, 5.28, 18.476], [4.3, 1.671, 23.942], [8.208, 0.222, 23.944], [4.997, 7.838, 16.818], [7.674, 3.937, 20.83], [9.69, 9.021, 20.315], [5.473, 0.556, 12.052], [6.965, 7.264, 23.116], [1.402, 3.53, 22.333], [5.262, 7.286, 24.335], [10.482, 3.454, 23.922], [0.048, 7.251, 20.555], [2.902, 0.886, 20.554], [3.797, 3.936, 17.06], [2.007, 3.498, 20.448], [4.582, 1.679, 19.673], [5.647, 0.18, 20.572], [4.14, 10.22, 18.298], [9.558, 9.044, 23.738], [3.322, 9.187, 21.788], [4.163, 5.198, 20.082], [8.249, 4.121, 18.49], [1.414, 1.783, 19.524], [8.024, 8.022, 24.509], [8.311, 6.146, 21.971], [9.174, 5.073, 23.496], [5.691, 1.92, 22.509], [8.073, 2.291, 19.547], [2.714, 2.08, 22.86], [4.894, 5.361, 22.088], [8.228, 1.103, 17.915], [2.33, 4.986, 23.339], [2.978, 10.463, 24.102], [8.483, 8.977, 22.027], [6.386, 3.842, 22.354], [5.185, 2.987, 16.08], [8.226, 1.254, 21.4], [10.457, 2.452, 16.284], [10.257, 6.733, 23.982], [4.173, 8.9, 23.572], [6.798, 1.912, 16.516], [9.443, 7.508, 17.098], [4.631, 3.621, 24.417], [5.492, 10.481, 24.062], [8.019, 3.261, 23.4], [3.169, 2.455, 18.293], [2.546, 6.246, 20.972], [8.983, 5.422, 20.146], [6.198, 2.15, 18.529], [9.385, 1.765, 23.279], [0.603, 10.3, 20.47], [0.206, 0.316, 23.889], [10.071, 2.473, 19.112], [9.708, 0.252, 16.902], [6.828, 0.081, 22.436], [1.56, 6.55, 19.21], [8.426, 1.06, 15.439], [2.877, 7.314, 23.798], [1.687, 0.184, 22.368], [0.891, 7.765, 17.729], [1.294, 6.791, 22.59], [5.798, 8.735, 22.169], [0.36, 1.828, 21.813], [10.451, 5.001, 21.854], [0.836, 8.76, 22.705], [5.258, 6.93, 19.967], [0.581, 1.048, 13.921], [1.607, 6.752, 14.616], [5.46, 9.461, 17.293], [6.373, 8.863, 18.701], [6.262, 6.8, 18.087], [1.134, 0.4, 17.794], [4.234, 8.445, 10.732], [4.666, 5.566, 11.696], [9.994, 5.706, 16.325], [2.62, 9.038, 15.761], [5.285, 5.033, 18.152], [9.87, 4.022, 17.339], [5.318, 6.726, 13.132], [8.454, 1.913, 12.792], [8.2, 6.846, 18.96], [7.615, 5.387, 15.104], [8.067, 3.712, 15.56], [2.909, 8.224, 19.213], [2.3, 9.299, 17.648], [9.598, 2.281, 14.395], [9.61, 9.026, 15.922], [5.894, 9.359, 11.225], [0.094, 5.175, 18.908], [8.94, 4.13, 11.767]]}, "structure_after_r2SCAN": {"cell_angstrom": [10.5, 10.5, 30.0], "elements": "O O O Si O O Si Si O O O O O O Si O O Si Si O O O Si O O Si Si Si Si O O O Si Si O O O O O O O O O Si O Si O O O O O O Si Si Si O Si O Si O Si O O Si O Si Si O O O O O O O Hf Hf O O O Hf O O O Hf O Hf Hf O O O O Hf O Hf O O Hf O Hf O Hf O O Hf O Hf O O O O O O Hf O O O O Hf Hf Hf O O O O O Hf O Hf O O O Hf Hf Hf O O Hf O Hf O O O O O O O Ge O Sn O O O O O O Sn Sn O O Ge O O Sn Sn O Sn O O", "tags": "010101000100110001111001111100000010100001110011001100111000000011110011212111122111122221111111211112222122122221112211222111121211211221221121111111111111111111111111", "positions_angstrom": [[1.491, 1.993, 9.113], [3.721, 1.599, 10.356], [9.067, 2.102, 5.608], [2.352, 8.005, 14.276], [9.126, 8.83, 7.765], [2.211, 4.168, 15.592], [10.117, 4.784, 8.489], [3.852, 3.66, 6.776], [1.049, 8.034, 7.832], [7.206, 9.952, 9.905], [8.272, 7.332, 5.765], [5.706, 0.946, 8.334], [7.391, 2.124, 10.142], [0.215, 10.218, 9.084], [5.2, 6.271, 7.391], [8.322, 10.027, 5.57], [3.523, 3.583, 8.336], [0.565, 0.979, 9.998], [3.631, 4.277, 11.96], [2.639, 3.897, 10.727], [0.204, 6.239, 12.099], [2.605, 4.09, 5.864], [10.39, 8.672, 8.768], [1.127, 0.304, 11.337], [4.419, 2.947, 12.45], [8.592, 2.521, 11.202], [1.534, 0.108, 12.885], [9.686, 5.1, 12.68], [1.323, 4.971, 6.239], [8.034, 4.657, 5.961], [4.728, 7.453, 6.385], [4.507, 6.543, 8.838], [7.152, 0.854, 9.086], [3.943, 8.838, 6.681], [5.903, 5.271, 14.267], [4.949, 4.838, 6.687], [10.511, 5.149, 9.983], [9.481, 3.463, 7.785], [6.614, 1.457, 5.889], [8.233, 0.871, 7.866], [0.058, 4.29, 5.499], [6.587, 7.94, 12.404], [3.014, 0.784, 12.919], [3.554, 7.713, 9.468], [1.112, 4.947, 7.867], [1.286, 8.006, 6.219], [9.879, 1.969, 10.42], [9.134, 8.933, 18.156], [4.82, 10.1, 6.254], [6.773, 6.34, 7.652], [0.207, 4.234, 13.708], [10.196, 7.785, 10.082], [9.26, 3.594, 6.168], [5.319, 1.043, 6.744], [2.857, 2.762, 9.575], [2.708, 4.844, 13.14], [4.135, 1.434, 11.945], [9.29, 6.03, 7.85], [9.034, 8.709, 6.14], [0.013, 8.662, 5.491], [8.076, 6.075, 6.768], [2.578, 8.879, 5.831], [1.52, 6.485, 5.742], [8.101, 0.973, 6.244], [3.806, 7.684, 13.669], [1.639, 4.99, 14.333], [0.646, 6.555, 10.556], [2.176, 7.011, 10.134], [3.565, 8.89, 8.26], [4.25, 2.17, 6.348], [1.591, 9.018, 13.242], [8.552, 5.789, 13.61], [6.722, 4.91, 23.57], [5.819, -0.288, 15.952], [4.01, 5.147, 23.67], [4.467, 8.494, 20.015], [4.808, 2.989, 20.342], [7.448, 6.296, 16.255], [2.736, 4.913, 18.25], [4.126, 1.244, 23.709], [8.034, -0.204, 23.712], [4.854, 7.386, 16.586], [7.504, 3.528, 20.599], [9.484, 8.578, 20.055], [5.459, 0.528, 12.066], [6.791, 6.838, 22.884], [1.228, 3.103, 22.101], [5.088, 6.86, 24.103], [10.308, 3.027, 23.689], [-0.116, 6.83, 20.33], [2.698, 0.474, 20.28], [3.679, 3.576, 16.838], [1.875, 3.128, 20.225], [4.407, 1.266, 19.424], [5.468, -0.23, 20.348], [3.98, 9.836, 18.064], [9.384, 8.618, 23.505], [3.151, 8.798, 21.564], [4.003, 4.777, 19.869], [8.074, 3.75, 18.262], [1.236, 1.44, 19.298], [7.85, 7.596, 24.276], [8.137, 5.72, 21.739], [9.0, 4.647, 23.264], [5.517, 1.494, 22.276], [7.892, 1.897, 19.32], [2.54, 1.654, 22.628], [4.72, 4.934, 21.855], [8.07, 0.746, 17.657], [2.156, 4.56, 23.107], [2.805, 10.036, 23.869], [8.309, 8.551, 21.795], [6.212, 3.416, 22.122], [5.081, 2.659, 15.836], [8.05, 0.842, 21.168], [10.33, 2.163, 16.138], [10.083, 6.307, 23.75], [3.999, 8.474, 23.339], [6.613, 1.48, 16.273], [9.315, 7.235, 16.838], [4.457, 3.194, 24.184], [5.318, 10.055, 23.83], [7.845, 2.834, 23.168], [3.018, 2.093, 18.053], [2.394, 5.861, 20.74], [8.836, 5.019, 19.931], [6.012, 1.718, 18.275], [9.211, 1.339, 23.046], [0.394, 9.835, 20.253], [0.032, -0.11, 23.657], [9.868, 2.075, 18.969], [9.573, -0.062, 16.654], [6.654, -0.346, 22.204], [1.418, 6.163, 18.984], [8.296, 0.776, 15.193], [2.703, 6.888, 23.565], [1.513, -0.242, 22.136], [0.752, 7.434, 17.533], [1.12, 6.365, 22.358], [5.625, 8.308, 21.936], [0.198, 1.405, 21.57], [10.278, 4.573, 21.619], [0.662, 8.334, 22.472], [5.104, 6.525, 19.761], [0.502, 0.851, 13.878], [1.525, 6.606, 14.563], [5.258, 9.026, 17.042], [6.196, 8.472, 18.458], [6.135, 6.413, 17.907], [0.958, 0.077, 17.59], [4.269, 8.437, 10.722], [4.677, 5.445, 11.578], [9.908, 5.424, 16.133], [2.557, 8.865, 15.636], [5.16, 4.639, 17.954], [9.685, 3.743, 17.11], [5.266, 6.633, 13.007], [8.414, 1.823, 12.64], [8.072, 6.497, 18.793], [7.528, 5.141, 14.888], [8.024, 3.471, 15.312], [2.753, 7.851, 19.014], [2.118, 8.98, 17.51], [9.485, 2.074, 14.264], [9.525, 8.728, 15.646], [5.924, 9.345, 11.244], [-0.034, 4.76, 18.704], [8.893, 4.095, 11.651]]}, "run_times": ["melt and quench of 2 cells with the learned potential PET-MAD, 64 runs (168 atoms): 3,478 to 8,667 s each on 4 vCPUs (AMD EPYC).", "r²SCAN relaxation, 128 runs (168 atoms): 98 to 833 s each on 16 vCPUs (AMD EPYC, Intel Xeon).", "HSE06 single point, 4 runs (168 atoms): 520 to 907 s each on 16 vCPUs (AMD EPYC, Intel Xeon)."]}